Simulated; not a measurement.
{"formula": "La2ZnSi2", "space_group": "C2/m", "property": "relaxed structure and formation energy", "method": {"name": "r²SCAN", "program": "dft", "known_error": "On alloys and other crystals with few anions or none in our tests, it missed measured formation enthalpies by 0.05 eV per atom and volumes by 1.5% on average. Its competing phases and elements may have used any of our builds. Put on one zero, their energies agreed within 0.13 meV per atom in nine of ten, but about one magnetic run in fifty ended in another state."}, "notes": ["A learned potential took the relaxation's first steps, and DFT finished it. No distortion of lower symmetry was looked for, except any that an order of spins or orbitals brings, so the crystal may be unstable against one.", "The hull is built from a list of measured and predicted phases of these elements, in the same method. Most of those were relaxed by a learned potential and then loosely by DFT, which in a few left the potential's cell as it was.", "The states at the Fermi level are averaged over about 0.1 eV.", "A label such as La1 counts that element's sites, in the structure's order.", "The formation energy is relative to double hcp La, hcp Zn and diamond Si."], "values": {"formation_energy_eV_per_atom": -0.716, "energy_above_hull_meV_per_atom": 41, "cohesive_energy_eV_per_atom": 4.45, "band_gap_eV": 0.0, "states_at_fermi_level_per_eV_per_atom": 0.39, "unenhanced_sommerfeld_coefficient_mJ_per_K2_per_mol_of_atoms": 0.91, "density_g_per_cm3": 5.66, "volume_Å3_per_atom": 23.45, "magnetic_order": "none", "dimensions_of_bonding": 3, "is_polar": false, "nearest_neighbours_Å": {"Si–Si": 2.36, "Zn–Si": 2.46, "La–Si": 3.12, "La–Zn": 3.15}, "neighbours": {"La1": "6 Si at 3.12 to 3.38 Å, 2 Zn at 3.15 Å and 3 La (2 at 3.32 and 1 at 3.88 Å)", "La2": "4 Zn (1 at 3.17, 1 at 3.28 and 2 at 3.36 Å) and 7 Si at 3.18 to 3.39 Å", "Zn": "3 Si (1 at 2.46 and 2 at 2.47 Å) and 6 La at 3.15 to 3.36 Å", "Si1": "1 Si at 2.36 Å, 2 Zn at 2.47 Å and 6 La at 3.18 to 3.39 Å", "Si2": "1 Si at 2.45 Å, 1 Zn at 2.46 Å (Si–Si–Zn 112°) and 7 La at 3.12 to 3.38 Å"}, "lowest_mixture_of_other_formulas": [{"formula": "LaZnSi", "space_group": "P6_3/mmc", "share_of_atoms": 0.6, "formation_energy_eV_per_atom": -0.723, "structure_is_by_analogy": true}, {"formula": "LaSi", "space_group": "Cmcm", "share_of_atoms": 0.4, "formation_energy_eV_per_atom": -0.809, "structure_is_from": "the Materials Project"}], "energy_above_that_mixture_meV_per_atom": 41}, "structure": {"cell": {"a": 11.34, "b": 4.332, "c": 10.883, "beta": 118.67}, "sites": [["La", "4i", 0.1242, 0, 0.4245], ["La", "4i", 0.2821, 0, 0.8524], ["Zn", "4i", 0.4627, 0, 0.1948], ["Si", "4i", 0.0342, 0, 0.9131], ["Si", "4i", 0.4012, 0, 0.3834]], "relaxed_in": "r²SCAN", "before_relaxation": {"source": "a calculated one from the Alexandria database", "space_group": "C2/m", "cell": {"a": 11.267, "b": 4.339, "c": 10.918, "beta": 118.72}, "sites": [["La", "4i", 0.1218, 0, 0.4218], ["La", "4i", 0.2838, 0, 0.8523], ["Zn", "4i", 0.4563, 0, 0.1924], ["Si", "4i", 0.0333, 0, 0.9123], ["Si", "4i", 0.3978, 0, 0.3844]]}}, "notes_on_the_results": {"notes": ["Another structure of this formula, one built by analogy with a form of La₂MgSi₂, in space group P4/mbm, lies 89 meV per atom above the crystal.", "The relaxed crystal is itself among the listed phases, one from Alexandria.", "No lower state came from starting with parallel or opposed spins."]}, "run_times": {"relaxation_and_ground_state": ["The learned potential PET-MAD, first guess at the structure, which DFT may not use (10 atoms): 8 s on 4 vCPUs (AMD EPYC).", "r²SCAN single point, 3 runs (10 atoms): from 17 s (144 k-points, light settings) to 35 s (48 k-points, spin-polarised) on 4 vCPUs (Intel Xeon), summing to 75 s.", "r²SCAN single point, 9 runs: from 12 s (10 atoms, 144 k-points, spin-polarised, light settings) to 23 s (10 atoms, 450 k-points) on 16 vCPUs (Intel Xeon), summing to 2.5 min.", "r²SCAN relaxation (10 atoms, 200 k-points, 6 steps): 18 s on 16 vCPUs (Intel Xeon).", "r²SCAN single point with band energies (10 atoms, 240 k-points, bands at 278 k-points): 25 s on 16 vCPUs (Intel Xeon).", "Together these used 56 vCPU-minutes."]}}